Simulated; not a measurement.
{"formula": "NiCr2S4", "space_group": "Fd-3m", "property": "magnetic ground state among collinear orders", "method": {"name": "r²SCAN", "program": "dft", "known_error": "On metals of V to Ni other than oxides and halides in our tests, it told rightly whether a magnet has a net moment or is an antiferromagnet in 82 of 96, made strong magnets' net moments 14% too large on average, and gave moments to 13 of 22 that have no magnetic order. Its competing phases and elements may have used any of our builds. Put on one zero, their energies agreed within 0.13 meV per atom in nine of ten, but about one magnetic run in fifty ended in another state."}, "notes": ["The moments are spins alone, and a site's is that within a sphere whose radius is about 0.4 of its atom's shortest bond.", "The polarisation is averaged over about 0.1 eV.", "Moments that are too large can reverse the polarisation's sign, as they do in iron.", "In our tests r²SCAN made most magnetic metals' net moments too large, a few by over half. A weak moment can be several times too large, and even a large one may not be real.", "Without a U, r²SCAN can turn an insulating sulfide or selenide with moments into a metal, as r²SCAN did GaV₄S₈ in our tests, though most such metals had no gap in HSE06 either."], "caution": "Some of these results are doubtful; see the notes after them.", "structure": {"origin_choice": 2, "cell": {"a": 9.797}, "sites": [["Ni", "8a", 0.125, 0.125, 0.125], ["Cr", "16d", 0.5, 0.5, 0.5], ["S", "32e", 0.2562, 0.2562, 0.2562]], "relaxed_in": "r²SCAN", "starting_structure": "a calculated one from the Alexandria database"}, "values": {"magnetic_order": "ferrimagnetic", "kind_of_order_is_decided_in_this_method": true, "net_moment_μB_per_formula_unit": 4.02, "magnetisation_T": 0.4, "site_moments_μB": {"Ni": -1.16, "Cr": 2.68, "S": -0.15}, "spin_polarisation_at_fermi_level_percent": 95, "list_of_orders": [{"order": "the ground state's order (spins opposed in none of the Cr–Cr pairs at 3.46 Å, all of the Cr–Ni pairs at 4.06 Å and none of the Ni–Ni pairs at 4.24 Å)", "energy_meV_per_magnetic_atom": 0}, {"order": "spins opposed in half of the Cr–Cr pairs at 3.46 Å, 3/4 of the Cr–Ni pairs at 4.06 Å and none of the Ni–Ni pairs at 4.24 Å", "energy_meV_per_magnetic_atom": 30}, {"order": "spins opposed in 2/3 of the Cr–Cr pairs at 3.46 Å, half of the Cr–Ni pairs at 4.06 Å and half of the Ni–Ni pairs at 4.24 Å", "energy_meV_per_magnetic_atom": 32}]}, "measured": ["Measured on NiCr2S4 (monoclinic, C2/m): ordered moment 1.3 μB (for Ni, neutron diffraction).", "Measured on NiCr2S4 (monoclinic, C2/m): ordered moment 2 μB (for Cr, neutron diffraction).", "Measured on Cr2NiS4 (C2/m): ordered moment 1.57 μB (for Cr, 1.8 K, powder neutron diffraction)."], "ground_state": {"method": "r²SCAN", "program": "dft", "energy_above_hull_meV_per_atom": 11}, "notes_on_the_results": {"notes": ["By their coarse meshes of k-points, the list's energies can be several meV off.", "The crystal lies 11 meV per atom above another structure of this formula, one from our own calculations in space group I4_1md.", "Spins are parallel out to 3.46 Å, and opposed in all of the Cr–Ni pairs at 4.06 Å and in none of the Ni–Ni pairs at 4.24 Å.", "This is the lowest state found from 11 collinear starts. The list's distances and energies, per Ni or Cr atom, are from rougher runs with fewer k-points, on the structure relaxed from parallel spins. Some spins of a parallel start turned over by themselves, so there is no relaxed parallel state to compare with. The list leaves out further states, from +49 up.", "The minority spin has a gap of 0.79 eV, with the Fermi level within 0.05 eV of its lower edge."]}}